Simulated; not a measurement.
{"formula": "Cu3TaSe3S", "space_group": "R3m", "property": "Seebeck coefficient against doping and temperature", "of": {"carriers": "holes"}, "method": {"name": "Boltzmann equation at a constant relaxation time, on r²SCAN's bands with spin–orbit coupling", "program": "The DFT code and BoltzTraP2 26.3.1", "known_error": "In our only tests with gaps over 1 eV in r²SCAN, on three oxides and TiCoSb, whose gaps reach 2.2 eV, it fell short of all 14 measured coefficients, typically by a third."}, "notes": ["BoltzTraP2 interpolated the bands from 214 k-points that symmetry leaves distinct, and misses further points near the edges by about 1 meV.", "Each mass is that of one parabolic band with as many holes and the same conductivity or Seebeck coefficient.", "The values without an axis are for grains of all orientations side by side.", "While one sign of carrier conducts, the coefficient depends on how the relaxation time changes with energy, and not on its length. The second set of values has scattering in proportion to the density of states, which in doped crystals missed measurements by more, nearly always falling short, and sometimes had the wrong sign.", "Doping only moves the Fermi level in the static crystal's bands, which is crude at 10²¹ per cm³. Phonon drag and polarons are left out, and whether the crystal can be so doped or so heated isn't calculated.", "The remaining notes are on the crystal's structure and ground state.", "r²SCAN puts Cu's and Ag's filled d levels too high, so such a compound's gap is typically 0.6 to 1.1 eV too narrow, and can close."], "caution": "Some of these results are doubtful; see the notes after them.", "values": {"net_doping_per_cm3": [1e+18, 1e+19, 1e+20, 1e+21], "seebeck_coefficient_microvolt_per_K": {"300 K": [531, 340, 185, 69], "600 K": [672, 475, 285, 126], "900 K": [742, 544, 349, 171]}, "seebeck_coefficient_with_scattering_by_density_of_states_microvolt_per_K": {"300 K": [405, 215, 84, 20], "600 K": [549, 353, 175, 48], "900 K": [633, 435, 244, 83]}, "seebeck_coefficient_by_axis_microvolt_per_K": {"a": {"300 K": [524, 334, 181, 68], "600 K": [668, 471, 282, 124], "900 K": [740, 542, 347, 170]}, "c": {"300 K": [546, 355, 193, 71], "600 K": [680, 482, 291, 129], "900 K": [748, 549, 354, 174]}}, "conductivity_over_relaxation_time_1e18_per_ohm_m_s": {"300 K": [0.031, 0.31, 3.0, 26], "600 K": [0.027, 0.27, 2.7, 23], "900 K": [0.022, 0.22, 2.1, 18]}, "conductivity_over_relaxation_time_by_axis_1e18_per_ohm_m_s": {"a": {"300 K": [0.033, 0.32, 3.0, 26], "600 K": [0.027, 0.27, 2.6, 22], "900 K": [0.021, 0.21, 2.1, 18]}, "c": {"300 K": [0.029, 0.28, 2.9, 27], "600 K": [0.027, 0.27, 2.7, 24], "900 K": [0.022, 0.22, 2.2, 19]}}, "undoped_seebeck_coefficient_microvolt_per_K": {"900 K": 137}, "undoped_seebeck_coefficient_with_scattering_by_density_of_states_microvolt_per_K": {"900 K": 411}, "undoped_seebeck_coefficient_by_axis_microvolt_per_K": {"a": {"900 K": 106}, "c": {"900 K": 200}}, "undoped_conductivity_over_relaxation_time_1e18_per_ohm_m_s": {"900 K": 0.00018}, "undoped_conductivity_over_relaxation_time_by_axis_1e18_per_ohm_m_s": {"a": {"900 K": 0.00018}, "c": {"900 K": 0.00018}}, "undoped_carriers_of_each_sign_per_cm3": {"900 K": 4700000000000000.0}, "fermi_level_below_the_valence_band_top_eV": {"300 K": [-0.08, -0.02, 0.06, 0.2], "600 K": [-0.24, -0.12, 0.0, 0.17], "900 K": [-0.45, -0.27, -0.09, 0.12]}, "conductivity_mass_in_electron_masses": {"300 K": [0.9, 0.91, 0.95, 1.1], "600 K": [1.0, 1.0, 1.1, 1.2], "900 K": [1.3, 1.3, 1.3, 1.6]}, "seebeck_mass_in_electron_masses": {"300 K": [1.3, 1.4, 1.8, 2.4], "600 K": [2.0, 2.0, 2.1, 2.4], "900 K": [2.3, 2.3, 2.3, 2.5]}, "highest_power_factor_over_relaxation_time_1e10_W_per_m_K2_s": {"300 K": 13, "600 K": 36, "900 K": 53}, "doping_at_that_power_factor_per_cm3": {"300 K": 4e+20, "600 K": 8e+20, "900 K": 1e+21}, "seebeck_coefficient_at_that_power_factor_microvolt_per_K": {"300 K": 104, "600 K": 139, "900 K": 171}, "gap_of_these_bands_eV": 1.79}, "structure": {"cell": {"a": 7.89, "c": 9.894}, "sites": [["Cu", "9b", 0.1637, 0.8363, 0], ["Ta", "3a", 0, 0, 0.1703], ["Se", "9b", 0.1689, 0.8311, 0.25], ["S", "3a", 0, 0, 0.9368]], "relaxed_in": "r²SCAN", "starting_structure": "a calculated one from the Materials Project"}, "ground_state": {"method": "r²SCAN", "program": "dft", "energy_above_hull_meV_per_atom": 0, "magnetic_order": "none"}, "notes_on_the_results": {"notes": ["The bands have a gap of 1.79 eV, against a gap of 1.82 eV without spin–orbit coupling.", "Within 0.3 eV of their top, the valence bands have maxima at the zone-boundary point k = (0, 0, 1.5) (one valley) and at the zone-boundary point k = (0, 0, 1.5) (one valley, shared by 2 bands, 0.06 eV lower). Here k is in the reciprocal axes of the conventional cell. Valleys with a barrier of under 15 meV between them count as one.", "The undoped values hang on the gap, and the coefficient above all on the assumption that electrons and holes have the same relaxation time. At 900 K they hold only for a perfect crystal, since a real one's defects can outnumber so few carriers. At 900 K the coefficient can be tens of μV/K off, since the sums count no state over 18 kT from the Fermi level. At 300 and 600 K the gap is too wide for the sums to give them.", "The highest power factor is sought among the dopings of 10¹⁷ to 10²¹ per cm³ that give the coefficient the carriers' own sign, and leave the Fermi level within 0.5 eV of the gap. At 900 K it is still rising at one of those limits."]}, "run_times": {"this_property": ["r²SCAN+SOC single point with band energies, 3 runs (8 atoms, 54 k-points): from 13 s (bands at 35 k-points) to 41 s (bands at 145 k-points) on 16 vCPUs (AMD EPYC), summing to 78 s.", "BoltzTraP2, band interpolation and Boltzmann transport (8 atoms, 20 bands, 214 irreducible k-points): 12 s on 4 vCPUs (AMD EPYC).", "BoltzTraP2, band interpolation and search for valleys (8 atoms, 20 bands, 214 irreducible k-points): 3 s on 4 vCPUs (AMD EPYC).", "Together these used 22 vCPU-minutes."]}}